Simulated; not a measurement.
{"formula": "Y2CoIr2", "space_group": "Immm", "property": "magnetic ground state among collinear orders", "method": {"name": "r²SCAN", "program": "dft", "known_error": "On metals of V to Ni other than oxides and halides in our tests, it told rightly whether a magnet has a net moment or is an antiferromagnet in 82 of 96, made strong magnets' net moments 14% too large on average, and gave moments to 13 of 22 that have no magnetic order. Its competing phases and elements may have used any of our builds. Put on one zero, their energies agreed within 0.13 meV per atom in nine of ten, but about one magnetic run in fifty ended in another state."}, "notes": ["The moments are spins alone, and a site's is that within a sphere whose radius is about 0.4 of its atom's shortest bond.", "The values with spin–orbit coupling rest on a further run, with no atom moved and the spins started along c. All the others leave it out.", "r²SCAN puts the magnetic metals Cr, Fe and Co too low in energy beside many of their compounds, so one that has been made can seem unstable, most of all where that element is among its competing phases.", "Plain r²SCAN's moments in the antiferromagnetic metals that we tested were about right where the measured ones are large, but 1 to 2 μB too high where those are about 2 μB or less. Plain r²SCAN also gives moments, small or large, to many metals that have no magnetic order."], "caution": "Some of these results are doubtful; see the notes after them.", "structure": {"cell": {"a": 4.126, "b": 5.603, "c": 8.447}, "sites": [["Y", "4i", 0, 0, 0.3015], ["Co", "2b", 0, 0.5, 0.5], ["Ir", "4g", 0, 0.2571, 0]], "relaxed_in": "r²SCAN", "starting_structure": "a calculated one from the Alexandria database"}, "values": {"magnetic_order": "antiferromagnetic", "kind_of_order_is_decided_in_this_method": true, "net_moment_μB_per_formula_unit": 0.0, "site_moments_μB": {"Co": [1.97, -1.97], "Ir": [0.23, -0.23]}, "with_spin_orbit": {"sizes_of_spin_moments_μB": {"Co": 1.96, "Ir": 0.22}}, "without_it_on_the_same_k_points": {"sizes_of_spin_moments_μB": {"Co": 1.97, "Ir": 0.23}}, "list_of_orders": [{"order": "the ground state's order (spins opposed in none of the Co–Co pairs at 4.14 Å, all at 5.47 Å and none at 5.61 Å)", "energy_meV_per_magnetic_atom": -20}, {"order": "parallel spins", "energy_meV_per_magnetic_atom": 0}, {"order": "spins opposed in none of the Co–Co pairs at 4.14 Å, half at 5.47 Å and all at 5.61 Å", "energy_meV_per_magnetic_atom": 1.5}, {"order": "spins opposed in all of the Co–Co pairs at 4.14 Å, half at 5.47 Å and all at 5.61 Å", "energy_meV_per_magnetic_atom": 21}]}, "ground_state": {"method": "r²SCAN", "program": "dft", "energy_above_hull_meV_per_atom": 20}, "notes_on_the_results": {"notes": ["By their coarse meshes of k-points, the list's energies can be several meV off.", "Spins are parallel out to 4.13 Å, and opposed in all of the Co–Co pairs at 5.47 Å and in none at 5.60 Å. The spins form alternating (001) layers, 4.2 Å apart.", "This is the lowest state found from six collinear starts. The list's distances and energies, per Co, are from rougher runs with fewer k-points, on the structure relaxed from parallel spins. With the two compared states relaxed and with the full k-points, this state lies 21 meV per Co below parallel spins. The list leaves out further states, from +44 up."]}}